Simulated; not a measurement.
{"formula": "C14H11NO2", "space_group": "P-1", "property": "band gap", "method": {"name": "HSE06, without phonons or spin–orbit coupling, but for the values that name the coupling", "program": "dft", "known_error": ""}, "notes": ["Coordinates of k are in the reciprocal axes of the conventional cell."], "structure": {"cell": {"a": 5.248, "b": 9.162, "c": 10.655, "alpha": 74.97, "beta": 84.68, "gamma": 82.46}, "sites": [["C", "2i", 0.0103, 0.1499, 0.0748], ["C", "2i", 0.037, 0.7088, 0.8773], ["C", "2i", 0.0735, 0.3495, 0.708], ["C", "2i", 0.0885, 0.8031, 0.4577], ["C", "2i", 0.0986, 0.4605, 0.7776], ["C", "2i", 0.1012, 0.424, 0.2585], ["C", "2i", 0.1291, 0.1377, 0.6132], ["C", "2i", 0.1367, 0.2943, 0.2106], ["C", "2i", 0.1436, 0.5936, 0.3649], ["C", "2i", 0.212, 0.2122, 0.6974], ["C", "2i", 0.231, 0.6667, 0.4477], ["C", "2i", 0.2729, 0.0758, 0.1283], ["C", "2i", 0.2778, 0.4679, 0.8673], ["C", "2i", 0.3199, 0.1514, 0.2374], ["H", "2i", 0.0117, 0.1753, 0.9686], ["H", "2i", 0.1432, 0.9231, 0.8866], ["H", "2i", 0.1472, 0.8627, 0.5238], ["H", "2i", 0.2371, 0.0321, 0.602], ["H", "2i", 0.2761, 0.9527, 0.1634], ["H", "2i", 0.2749, 0.0793, 0.3343], ["H", "2i", 0.3529, 0.6073, 0.9834], ["H", "2i", 0.3815, 0.1679, 0.7517], ["H", "2i", 0.3986, 0.6212, 0.5033], ["H", "2i", 0.4223, 0.1006, 0.05], ["H", "2i", 0.5199, 0.1739, 0.2352], ["O", "2i", 0.25, 0.4551, 0.3443], ["O", "2i", 0.462, 0.3693, 0.9047], ["N", "2i", 0.2314, 0.5975, 0.9142]], "relaxed_in": "r²SCAN+rVV10", "starting_structure": "a measured one from the Crystallography Open Database"}, "values": {"band_gap_eV": 3.43, "gap_type": "indirect", "valence_top_at": "zone-boundary point k = (0.5, 0, 0.5)", "conduction_bottom_at": "zone-boundary point k = (0.5, 0.5, 0.5)", "least_direct_gap_eV": 3.5, "least_direct_gap_at": "zone-boundary point k = (0.5, 0.5, 0.5)", "band_gap_with_spin_orbit_eV": 3.43}, "ground_state": {"method": "r²SCAN+rVV10", "program": "dft", "energy_above_hull_meV_per_atom": 167, "band_gap_eV": 2.77, "magnetic_order": "none"}, "notes_on_the_results": {"notes": ["Spin–orbit coupling doesn't change the gap in r²SCAN on this structure, and so is taken not to change HSE06's.", "The remaining notes are on the crystal's structure and ground state.", "Its volume ends 7% smaller than in the measured structure from which it began. The calculation leaves out thermal and zero-point expansion."]}, "run_times": {"this_property": ["HSE06 single point with band energies (56 atoms, 24 k-points, bands at 4 k-points): 41 s on 32 vCPUs (Intel Xeon).", "r²SCAN single point, 2 runs (56 atoms): 9 s (24 k-points) and 30 s (84 k-points) on 16 vCPUs (Intel Xeon).", "r²SCAN single point with band energies, 3 runs (56 atoms, 24 k-points): from 17 s (bands at 38 k-points) to 21 s (bands at 81 k-points) on 16 vCPUs (Intel Xeon), summing to 56 s.", "r²SCAN+SOC single point with band energies (56 atoms, 24 k-points, with a search for the band edges over many further k-points): 31 s on 16 vCPUs (Intel Xeon).", "Together these used 55 vCPU-minutes.", "Of these, the runs added for a study of the band edges with spin–orbit coupling (methods run: r²SCAN, r²SCAN+SOC) used 34 vCPU-minutes.", "A calculation may also rest on runs that weren't added for it."]}}